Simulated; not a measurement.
{"formula": "MgSc2I6", "space_group": "C2/m", "property": "refractive index and optical absorption", "method": {"name": "r²SCAN+rVV10 by independent particles, moved to HSE06's gap, without excitons, local fields, phonons or spin–orbit coupling", "program": "dft", "known_error": "We have no test on magnets, and in our tests on 54 other crystals with direct gaps over 1.2 eV, it missed the refractive index measured below the gap by 3% on average."}, "notes": ["The onsets share the error of HSE06's gap. We have no test on such magnets, and in our tests on 44 magnetic insulators of 3d metals HSE06 missed the measured gap by 0.7 eV on average.", "The remaining notes are on the crystal's structure and ground state.", "Without a U, the gap in r²SCAN+rVV10 of a compound with moments on an open d shell can be several times too narrow.", "r²SCAN+rVV10 can choose the wrong magnetic order, or give one to a crystal that really has none."], "caution": "Some of these results are doubtful; see the notes after them.", "structure": {"cell": {"a": 15.735, "b": 4.062, "c": 10.043, "beta": 108.92}, "sites": [["Mg", "2a", 0, 0, 0], ["Sc", "4i", 0.315, 0, 0.6362], ["I", "4i", 0.0381, 0, 0.3053], ["I", "4i", 0.3174, 0, 0.3482], ["I", "4i", 0.3631, 0, 0.9612]], "relaxed_in": "r²SCAN+rVV10", "starting_structure": "a calculated one from the Alexandria database"}, "values": {"refractive_index_at_long_wavelengths": 3.3, "electronic_permittivity": 10.9, "refractive_index_at_589_nm": 2.33, "refractive_index_at_589_nm_by_polarisation": {"along b": 1.71, "at 23° from a": 2.35, "at 42° from c": 2.94}, "birefringence_at_long_wavelengths": 2.151, "birefringence_at_589_nm": 1.225, "abbe_number": null, "onset_of_direct_absorption_at_1_per_μm_eV": 0.47, "onset_above_band_gap_eV": 0.03, "onset_of_direct_absorption_at_10_per_μm_eV": 0.53, "direct_absorption_at_589_nm_per_μm": 19, "efficiency_of_an_ideal_solar_cell_0.5_μm_thick_by_direct_absorption_percent": 10.8}, "ground_state": {"method": "r²SCAN+rVV10", "program": "dft", "energy_above_hull_meV_per_atom": 1, "magnetic_order": "antiferromagnetic", "kind_of_order_is_decided_in_this_method": false}, "notes_on_the_results": {"notes": ["Every transition is moved up by 0.23 eV, which makes the least direct gap 0.44 eV, as in HSE06. That is also its band gap.", "The transition across r²SCAN+rVV10's least direct gap is forbidden or nearly so: its Kane energy 2|p|²/m is under 0.01 eV. No transition at that point up to 3.0 eV higher has a mean Kane energy of 1 eV. But absorption is strong just above that gap, so the transition across the least direct gap doesn't describe the edge.", "Some polarisation reaches 1 per μm at 0.44 eV, and each has done so by 1.19 eV. But they don't all reach it at once until 1.80 eV.", "Up to 7 eV, the mean ε₂, smoothed by 0.1 eV, has peaks of 15 at 0.6 eV, 3.8 at 1.9 eV and 0.57 at 3.0 eV.", "Light of 589 nm lies above the direct gap, so the index there is the real part of a complex one, which we haven't tested and which can change fast with the wavelength. The mean index doesn't rise from 656 nm to 486, where it is 2.34 and 1.91, so it has no Abbe number.", "Sunlight (AM1.5G) offers 66.8 mA/cm² above the band gap of 0.44 eV, of which a film 500 nm thick on a mirror, with no reflection at its front, absorbs 63.2. With only the radiative loss of a perfect absorber with that gap, a film's efficiency would be 10.8%. That is as uncertain as the absorption near the edge.", "The shift exceeds the gap that it corrects, so the strength of the absorption near the edge is uncertain. Where that absorption is strong, the index is uncertain too, even at long wavelengths. In a magnet one shift for all transitions is crude, and those within an ion's own shell, which colour many such crystals, are missing. Local fields would lower the index and the absorption most for light polarised perpendicular to its layers. In our tests on four layered semiconductors, that index less the one within the layers was 0.2 to 0.6 too high, so a large birefringence may be half the real one, and a small one many times too small or of the wrong sign. If p, d or f levels of I form a band edge, spin–orbit coupling mixes them, which can brighten a weak or forbidden transition, though not one that parity forbids, and can shrink the spread between polarisations.", "The remaining notes are on the crystal's structure and ground state.", "The magnetic order is undecided, since the lowest states are too close to rank with confidence.", "The ground state's band edges weren't searched for again with spin–orbit coupling, so its gap with that may be too wide."]}, "run_times": {"this_property": ["HSE06 single point with band energies, 2 runs (18 atoms, 15 k-points, spin-polarised): 89 s (bands at 8 k-points) and 1.9 min (bands at 14 k-points) on 16 vCPUs (AMD EPYC).", "r²SCAN+rVV10 single point with independent-particle optics (18 atoms, 80 k-points, 40-point k-mesh for the optics, 258 bands, k·p interpolation between the k-points, spin-polarised): 93 s on 16 vCPUs (AMD EPYC).", "r²SCAN+rVV10 single point with independent-particle optics (18 atoms, 80 k-points, 1 k-point for the optics, 45 empty bands, spin-polarised): 56 s on 16 vCPUs (AMD EPYC).", "Together these used 94 vCPU-minutes."]}}